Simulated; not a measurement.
{"formula": "LiMnCrO4", "space_group": "Imma", "property": "relaxed structure and formation energy", "method": {"name": "r²SCAN+U (U = 1.7 eV on Mn and 1 eV on Cr)", "program": "dft", "known_error": "On oxides and halides with a U in our tests, it missed measured formation enthalpies by 0.03 eV per atom and volumes by 1% on average. Its competing phases and elements may have used any of our builds. Put on one zero, their energies agreed within 0.13 meV per atom in nine of ten, but about one magnetic run in fifty ended in another state."}, "notes": ["A learned potential took the relaxation's first steps, and DFT finished it. No distortion of lower symmetry was looked for, except any that an order of spins or orbitals brings, so the crystal may be unstable against one.", "The hull is built from a list of measured and predicted phases of these elements, in the same method. Most of those were relaxed by a learned potential and then loosely by DFT, which in a few left the potential's cell as it was.", "The energies of the metals with a U, and of O₂, F₂ and Cl₂, each have a shift that is fitted to measured formation enthalpies.", "A label such as O1 counts that element's sites, in the structure's order.", "The formation energy is relative to bcc Li, Mn's fitted energy, Cr's fitted energy and O₂'s fitted energy.", "Our list of phases has no other structure of this formula, so none was compared.", "The relaxed crystal is itself among the listed phases, one from the Materials Project.", "A non-collinear magnetic order, of which none was calculated, may be lower.", "Its gap is called direct or indirect in the zone of the magnetic cell, which is twice as large as the crystal's primitive cell and folds its bands.", "In our tests on oxides, the gap in r²SCAN with a U missed measured ones by 0.5 eV on average, and was about as often too wide as too narrow.", "r²SCAN+U can choose the wrong magnetic order, or give one to a crystal that really has none."], "structure": {"cell": {"a": 5.752, "b": 5.827, "c": 8.206}, "sites": [["Li", "4e", 0, 0.25, 0.6173], ["Mn", "4c", 0.25, 0.25, 0.25], ["Cr", "4a", 0, 0, 0], ["O", "8h", 0, 0.0307, 0.242], ["O", "8i", 0.2305, 0.25, 0.0193]], "relaxed_in": "r²SCAN+U (U = 1.7 eV on Mn and 1 eV on Cr)", "before_relaxation": {"source": "a calculated one from the Alexandria database", "space_group": "Imma", "cell": {"a": 5.863, "b": 5.969, "c": 8.359}, "sites": [["Li", "4e", 0, 0.25, 0.6167], ["Mn", "4c", 0.25, 0.25, 0.25], ["Cr", "4a", 0, 0, 0], ["O", "8h", 0, 0.0316, 0.2419], ["O", "8i", 0.2283, 0.25, 0.0191]]}}, "values": {"formation_energy_eV_per_atom": -2.232, "energy_above_hull_meV_per_atom": 0, "band_gap_eV": 1.37, "gap_is_direct": false, "least_direct_gap_eV": 1.4, "density_g_per_cm3": 4.3, "volume_Å3_per_atom": 9.82, "magnetic_order": "antiferromagnetic", "kind_of_order_is_decided_in_this_method": true, "net_moment_μB_per_formula_unit": 0.0, "dimensions_of_bonding": 3, "is_polar": false, "nearest_neighbours_Å": {"Mn–O": 1.9, "Li–O": 1.91, "Cr–O": 1.98}, "neighbours": {"Li": "4 O (2 at 1.91 and 2 at 2.00 Å) [LiO₄ tetrahedron]", "Mn": "6 O (2 at 1.90 and 4 at 1.92 Å) [MnO₆ octahedron, angles 83 to 97°]", "Cr": "6 O (4 at 1.98 and 2 at 1.99 Å) [CrO₆ octahedron, angles 82 to 98°]", "O1": "2 Mn at 1.92 Å, 1 Cr at 1.99 Å and 1 Li at 2.00 Å", "O2": "1 Mn at 1.90 Å, 1 Li at 1.91 Å and 2 Cr at 1.98 Å"}, "shortest_distances_of_other_pairs_Å": {"Mn–Mn": 2.88, "Mn–Cr": 2.9, "Cr–Cr": 2.91, "Li–Mn": 3.34, "Li–Cr": 3.36, "Li–Li": 3.49}, "lowest_mixture_of_other_formulas": [{"formula": "Li7Mn10Cr6O32", "space_group": "P1", "share_of_atoms": 0.604, "formation_energy_eV_per_atom": -2.157, "structure_is_from": "the Materials Project"}, {"formula": "Li2MnCr3O8", "space_group": "R-3m", "share_of_atoms": 0.154, "formation_energy_eV_per_atom": -2.246, "structure_is_from": "the Materials Project"}, {"formula": "Li2MnO3", "space_group": "C2/m", "share_of_atoms": 0.132, "formation_energy_eV_per_atom": -2.198, "structure_is_from": "the Materials Project"}, {"formula": "Cr2O3", "space_group": "R-3c", "share_of_atoms": 0.11, "formation_energy_eV_per_atom": -2.375, "structure_is_from": "the Materials Project"}], "energy_above_that_mixture_meV_per_atom": -32}, "notes_on_the_results": {"notes": ["Through its 4 O, Li shares corners with 6 Mn and 6 Cr. Through its 6 O, Mn shares edges with 2 Mn and 4 Cr, and corners with 6 Li. Through its 6 O, Cr shares edges with 4 Mn and 2 Cr, and corners with 6 Li.", "Occupations of the d shells' natural orbitals, out of 1 for each spin, with U = 1 eV on Cr and 1.7 eV on Mn: Mn, majority 1.00, 0.99 × 2, 0.51, 0.50 and minority 0.33, 0.32, 0.12 × 2, 0.10; Cr, majority 0.98, 0.97 × 2, 0.32, 0.31 and minority 0.25 × 2, 0.10, 0.09, 0.08."]}, "run_times": {"relaxation_and_ground_state": ["The learned potential PET-OMat, first guess at the structure, which DFT may not use (14 atoms): 10 s on 4 vCPUs (AMD EPYC).", "r²SCAN+U single point, 16 runs: from 7 s (14 atoms, 48 k-points, light settings) to 31 s (28 atoms, 32 k-points, spin-polarised, light settings) on 4 vCPUs, summing to 4.1 min.", "r²SCAN+U single point, 2 runs (spin-polarised): 13 s (14 atoms, 300 k-points) and 20 s (28 atoms, 150 k-points) on 16 vCPUs (AMD EPYC).", "r²SCAN+U relaxation, 3 runs (spin-polarised): from 9 s (14 atoms, 4×4×4 k-mesh, 5 steps) to 15 s (28 atoms, 36 k-points, 5 steps) on 16 vCPUs (AMD EPYC), summing to 34 s.", "r²SCAN+U single point with band energies, 3 runs (28 atoms, 150 k-points, spin-polarised): from 46 s (bands at 27 k-points) to 50 s (bands at 33 k-points) on 16 vCPUs, summing to 2.4 min.", "Together these used 73 vCPU-minutes."]}}